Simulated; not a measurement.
{"formula": "La6PdTe5", "space_group": "C2/m", "property": "orbital make-up of the electronic states", "method": {"name": "r²SCAN+rVV10, with Löwdin's projections of the states", "program": "our DFT code", "known_error": "In our tests on 61 crystals, our DFT code and VASP agreed within 0.05 eV on a centre and 1 point on a share nine times in ten, but another choice of orbitals often changes a share by 10 to 60% of itself, and typically moves a centre by 0.1 eV, or by 0.3 for an early metal's d and 0.7 for a metal's p."}, "notes": ["Our DFT code projects the states on free atoms' orbitals, made orthogonal by Löwdin's method, and our own script averages over energy, so counts and shares are approximate.", "A shell's centre is the mean energy of the middle 80% of its filled states, over all its element's atoms, and its marks are the means around their 10% and 90% points. Its count includes its share of the bonds, so a formally empty shell has one too.", "Energies are from the Fermi level, and states are counted down to −12 eV, or −17 for La 5d, Te 5s and Te 5p. A shell may have gaps between its marks, so its centre is a mean and needn't be a level. Weight in a distant band can pull a mark far out, and the centre too.", "Densities of states are of both spins, and are converged to about 5%, except beside narrow peaks and in dips. Those at the Fermi level are averaged over about 0.1 eV, so beside a steep edge they take in its tail.", "The rest of the states lies in shells that aren't named, such as most elements' outer s, or in no orbital, as between the atoms. Most metals' empty p shells aren't projected on, so their neighbours' counts and shares take in part of that weight.", "The d shell of La is wide enough to take in part of the neighbours' states, so its weight in the filled states and at the Fermi level can be too high.", "The f shell of La is empty in the free atom, so its count is mixed in from other states, and its weight in the filled states and at the Fermi level depends much on the projection.", "These states are calculated without spin–orbit coupling, which would split Te 5p."], "values": {"filled_shells": {"La 5d": {"electrons_per_atom": 2.2, "centre_eV": -2.62, "lower_mark_eV": null, "upper_mark_eV": -0.2}, "La 4f": {"electrons_per_atom": 0.2, "centre_eV": -2.33, "lower_mark_eV": -4.0, "upper_mark_eV": -0.2}, "Pd 4d": {"electrons_per_atom": 9.2, "centre_eV": -3.34, "lower_mark_eV": -3.7, "upper_mark_eV": -3.0}, "Te 5s": {"electrons_per_atom": 1.6, "centre_eV": -12.03, "lower_mark_eV": -12.3, "upper_mark_eV": -11.8}, "Te 5p": {"electrons_per_atom": 4.4, "centre_eV": -3.78, "lower_mark_eV": -4.7, "upper_mark_eV": -2.9}}, "states_at_the_fermi_level_per_eV_per_atom": 0.52, "mean_states_per_eV_per_atom_in_ranges_from_the_fermi_level": {"−1.5 to 0 eV": 0.33, "−0.3 to 0 eV": 0.73, "0 to 0.3 eV": 0.57, "0 to 1.5 eV": 1.39}, "shares_at_the_fermi_level_percent": {"La 5d": 73, "La 4f": 9, "Te 5p": 5, "Pd 4d": 1, "the rest": 12}, "states_at_the_fermi_level_per_eV_per_atom_of_its_element": {"La 5d": 0.75, "La 4f": 0.094, "Pd 4d": 0.06, "Te 5s": 0.005, "Te 5p": 0.06}}, "structure": {"cell": {"a": 7.881, "b": 13.563, "c": 7.853, "beta": 109.78}, "sites": [["La", "4i", 0.236, 0, 0.7516], ["La", "8j", 0.2339, 0.1572, 0.2346], ["Pd", "2a", 0, 0, 0], ["Te", "2d", 0, 0.5, 0.5], ["Te", "4g", 0, 0.3356, 0], ["Te", "4h", 0, 0.1775, 0.5]], "relaxed_in": "r²SCAN+rVV10", "starting_structure": "a calculated one from the Alexandria database"}, "ground_state": {"method": "r²SCAN+rVV10", "program": "our DFT code", "energy_above_hull_meV_per_atom": 20, "magnetic_order": "none"}, "notes_on_the_results": {"notes": ["Part of La 5d lies far down, among the s bands, which pull its lower mark down to −7.3 eV, so that isn't given as a value.", "Within 1.5 eV of the Fermi level the density of states, per eV and atom and averaged over about 0.1 eV, is highest (6.33) at the upper end of that range. Unaveraged, it is under 0.002, as in a gap or a very light band, from about −2.02 to −0.82 eV."]}, "run_times": {"this_property": ["Our DFT code, r²SCAN+rVV10 single point with density of states (12 atoms, 180 k-points, 900-point k-mesh for the density of states): 75 s on 16 vCPUs (AMD EPYC)."]}}